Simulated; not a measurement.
{"formula": "KMn(SO4)2", "space_group": "C2/m", "property": "magnetocrystalline anisotropy and orbital moments", "method": {"name": "r²SCAN with spin–orbit coupling, in the projected form, by second variation", "program": "dft", "known_error": "Our tests hardly cover such a crystal, and so don't give its error. r²SCAN has no unique form for spins that can tilt. On 60 random magnets with small cells, in the DFT code but with older PAW data and coarser k-meshes, the spin–orbit part in its multicollinear form, which we trust less, differed from the projected form's by a median of 21%, and had the other sign for 6. In the projected form, second variation came within 10% of self-consistent runs for 56 of the 58 of those that had both."}, "notes": ["These values belong to the calculated collinear order, which may well not be the real one, and another order would have others.", "In the calculated order, spins are opposed in half of the Mn–Mn pairs at 4.93 Å and in all at 5.09 Å. The real crystal's pattern can be another.", "None of the insulators with first-row d³ or high-spin d⁵ ions that we set against measurement had a measured anisotropy over 0.3 meV per magnetic atom. Where the calculated one was larger, PBE and r²SCAN have differed by as much as a factor of two or three.", "The anisotropy is for 0 K, and includes the dipolar energy. We haven't tested the orbital moments against measurements.", "An element's sites are numbered as they come in the structure.", "The remaining notes are on the crystal's structure and ground state.", "In our tests on oxides, the gap in r²SCAN with a U missed measured ones by 0.5 eV on average, and was about as often too wide as too narrow.", "r²SCAN+U can choose the wrong magnetic order, or give one to a crystal that really has none."], "caution": "Some of these results are doubtful; see the notes after them.", "structure": {"cell": {"a": 8.441, "b": 5.09, "c": 7.818, "beta": 92.22}, "sites": [["K", "2a", 0, 0, 0], ["Mn", "2c", 0, 0, 0.5], ["S", "4i", 0.3716, 0, 0.6982], ["O", "4i", 0.2492, 0, 0.5628], ["O", "4i", 0.3168, 0, 0.8714], ["O", "8j", 0.023, 0.2623, 0.3209]], "relaxed_in": "r²SCAN+U (U = 1.7 eV on Mn)", "starting_structure": "a calculated one, made by putting other elements into a structure from the Materials Project or the Crystallography Open Database and relaxing it with the learned potential PET-OMat"}, "values": {"anisotropy_constant_MJ_per_m3": 0.67, "anisotropy_energy_meV_per_magnetic_atom": 0.71, "easy_axis": "[1 −0.04 0.33]", "hard_axis": "[0.03 1 −0.05]", "direction_is_clear_of_the_known_error": null, "orbital_moments_μB": {"spins along [1 −0.04 0.33]": {"Mn": -0.025}, "spins along [−0.24 0.14 1]": {"Mn": -0.004}}}, "ground_state": {"method": "r²SCAN+U", "program": "dft", "energy_above_hull_meV_per_atom": 0, "magnetic_order": "antiferromagnetic"}, "notes_on_the_results": {"notes": ["These values may be far off, even in sign, since it is an insulator whose Mn has 4 of one spin's d orbitals, and none of the other's, over 80% full.", "Spin–orbit coupling is added to the collinear state by second variation. In r²SCAN the spin moments within atomic spheres are Mn ±3.38, O1 ±0.03 μB. This calculation leaves out the U, so its moments and gap differ from the ground state's. Without spin–orbit coupling, and on a rough k-mesh, the gap is about 1.2 eV.", "The easiest direction comes out as [1 −0.04 0.33]. Spins along [−0.24 0.14 1] cost 0.71 meV per magnetic atom more, and along [0.03 1 −0.05], the hardest, 0.75. The barrier between the first two is K = 0.67 MJ/m³. The order has less symmetry than the crystal, and this is for the domain whose spins are reversed by the shortest step along [110] and kept by that along [1 −1 0].", "In meV per magnetic atom, the energy along [−0.24 0.14 1] less that along [1 −0.04 0.33] is made of +0.70 from spin–orbit coupling in second variation and +0.00 from the dipolar fields between the atoms (without a sample's shape). Half the change in each element's spin–orbit energy is K +0.00, Mn +0.73, S +0.00, O −0.03. That splits what two elements cause together equally between them, and would add up to the first part if second order were exact.", "Orbital moments are means over a site's atoms, projected on orthogonalised (Löwdin) atomic orbitals, in second variation, and positive where parallel to the atom's spin.", "The dipolar part is summed over the spin density of the run without spin–orbit coupling. It leaves out each atom's field on itself, taking an atom to be all the points that lie nearest to it. With touching spheres as the atoms, it would be +0.01 meV per magnetic atom, in place of +0.00.", "In its projected form, r²SCAN sees the spin density only along the direction that is being tested, so a tilt of the spins away from that direction has no exchange field.", "The finest k-mesh has 256 points, with a smearing of 0.05 eV. The directions are compared by their free energies at that smearing. The PAW data and the cutoff, of 594 eV, are the defaults of the DFT code."]}, "run_times": {"this_property": ["r²SCAN single point (24 atoms, 32 k-points, spin-polarised): 35 s on 4 vCPUs (Intel Xeon).", "NumPy and SciPy, dipolar sum over the spin density: 24 s on 4 vCPUs (Intel Xeon).", "r²SCAN single point with force-theorem magnetic anisotropy, continued from the converged state, 2 runs (24 atoms, 32 k-points, spin-polarised): 2.6 min and 9.6 min (256-point k-mesh for the non-self-consistent bands) on 4 vCPUs (Intel Xeon).", "Together these used 53 vCPU-minutes."]}}